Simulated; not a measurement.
{"material": "amorphous Ti₀.₅Zr₀.₅O₁.₇₁N₀.₁₉ on 4H-SiC", "family": "amorphous insulators on GaN and silicon carbide", "design": {"channel": "4H-SiC", "host": "Zr", "guest": "Ti", "share": 0.5, "nitrogen": 0.1}, "what": "one periodic stack of amorphous Ti₀.₅Zr₀.₅O₁.₇₁N₀.₁₉ and 4H-SiC(0001), with two interfaces", "formula": "Ti17Zr17C120H24N8O68Si120", "method": "Quenched from the melt with the learned potential PET-MAD, and partly relaxed in r²SCAN with the channel's inner planes held. The barriers use this stack's line-up, HSE06 edges for the channel, and dielectric-dependent PBE0 edges for the vibrating glass. The channel is two mirrored halves, whose backs are capped with hydrogen and face each other across a gap.", "check_against_measurements": {"summary": "Barriers for holes were compared with 18 photoemission values from three groups, mostly of simple oxides on GaN. A change of insulator within one group's values was 0.63 eV off, against 1.03 eV for predicting no change, but among the metal oxides alone it was hardly better than predicting no change. Barriers for electrons failed the same check (1.6 eV off, no better than no change), and oxynitrides, the interface's own dipole and the other properties are unchecked.", "properties": {"barrier for holes": {"bar": "missed, with an error in a change of 0.63 eV, where 0.5 was allowed and predicting no change gives 1.03", "least_change_taken_as_resolved": "0.65 eV"}}, "failed": {"barrier for electrons": "an error in a change of 1.63 eV, against a bar of 0.50 and 1.60 for predicting no change"}}, "known_limit": "Against 12 measured cases on GaN and SiC, ten of this method's conduction edges were within about 0.8 eV, as often high as low. MgO's was about 3 eV too low, and that of an oxide of Al and Ti 1.5 eV too high. So a change in the barrier for electrons between insulators was no better than predicting none.", "caveats": ["By our own rule, a cell is partly crystallised if its cations' strongest Bragg peak is over half a perfect crystal's. Glassy ones have 0.15 to 0.4 of it, and some lie between.", "The hybrid's gaps of these glasses can miss those of real films by about 2 eV either way. Silica's is 9.9 eV against a measured 8.9 (Afanas'ev and Stesmans, 2000), and MgO's barriers on GaN are 2.3 eV for holes and 0.1 for electrons, against a measured 1.2 and 2.8 (Supardan and colleagues, 2019)."], "quench_ps": 13.8, "partly_crystallised": false, "strongest_bragg_peak_of_the_cations": 0.305, "barriers_ev": {"electrons": -0.561, "holes": 1.662}, "r2scan_gap_at_one_k_point_ev": 1.735, "largest_force_left_ev_angstrom": 0.091, "structure_from_learned_potential": {"lattice_angstrom": [[9.228, 5.328, 0.0], [-9.228, 5.328, 0.0], [0.0, 0.0, 43.437]], "sites_fractional": [["Si", 0.9984, 0.5011, 0.6304], ["Si", 0.1655, 0.841, 0.6339], ["Si", 0.0001, 0.0019, 0.6313], ["Si", 0.169, 0.3378, 0.63], ["Si", 0.3323, 0.6691, 0.6308], ["Si", 0.3327, 0.1671, 0.6332], ["Si", 0.5007, 0.5015, 0.63], ["Si", 0.6682, 0.8344, 0.6307], ["Si", 0.5005, 0.003, 0.6314], ["Si", 0.6648, 0.3316, 0.6309], ["Si", 0.8307, 0.6671, 0.6326], ["Si", 0.8378, 0.1687, 0.63], ["C", 0.1659, 0.6714, 0.6176], ["C", 0.333, 0.0025, 0.6173], ["C", 0.1682, 0.169, 0.6174], ["C", 0.3346, 0.5038, 0.6159], ["C", 0.5, 0.8352, 0.6173], ["C", 0.4982, 0.3322, 0.6171], ["C", 0.6666, 0.6673, 0.6161], ["C", 0.8345, 0.0011, 0.6162], ["C", 0.6685, 0.1674, 0.6166], ["C", 0.8311, 0.5003, 0.6169], ["C", 0.9982, 0.8342, 0.6174], ["C", 0.0023, 0.3368, 0.6154], ["Si", 0.1665, 0.668, 0.5736], ["Si", 0.3327, 0.0004, 0.5737], ["Si", 0.1672, 0.1668, 0.5734], ["Si", 0.3335, 0.5009, 0.5727], ["Si", 0.4997, 0.8336, 0.5733], ["Si", 0.4993, 0.3325, 0.5733], ["Si", 0.667, 0.6668, 0.573], ["Si", 0.8337, 1.0, 0.5729], ["Si", 0.6669, 0.1668, 0.5731], ["Si", 0.8328, 0.5001, 0.5733], ["Si", 0.9997, 0.8333, 0.5737], ["Si", 0.0004, 0.334, 0.5726], ["C", 0.1667, 0.5, 0.5586], ["C", 0.3333, 0.8333, 0.5586], ["C", 0.1667, 1.0, 0.5586], ["C", 0.3333, 0.3333, 0.5586], ["C", 0.5, 0.6667, 0.5586], ["C", 0.5, 0.1667, 0.5586], ["C", 0.6667, 0.5, 0.5586], ["C", 0.8333, 0.8333, 0.5586], ["C", 0.6667, 1.0, 0.5586], ["C", 0.8333, 0.3333, 0.5586], ["C", 0.0, 0.6667, 0.5586], ["C", 0.0, 0.1667, 0.5586], ["Si", 0.1667, 0.5, 0.515], ["Si", 0.3333, 0.8333, 0.515], ["Si", 0.1667, 1.0, 0.515], ["Si", 0.3333, 0.3333, 0.515], ["Si", 0.5, 0.6667, 0.515], ["Si", 0.5, 0.1667, 0.515], ["Si", 0.6667, 0.5, 0.515], ["Si", 0.8333, 0.8333, 0.515], ["Si", 0.6667, 1.0, 0.515], ["Si", 0.8333, 0.3333, 0.515], ["Si", 0.0, 0.6667, 0.515], ["Si", 0.0, 0.1667, 0.515], ["C", 0.1667, 0.6667, 0.5004], ["C", 0.3333, 0.0, 0.5004], ["C", 0.1667, 0.1667, 0.5004], ["C", 0.3333, 0.5, 0.5004], ["C", 0.5, 0.8333, 0.5004], ["C", 0.5, 0.3333, 0.5004], ["C", 0.6667, 0.6667, 0.5004], ["C", 0.8333, 0.0, 0.5004], ["C", 0.6667, 0.1667, 0.5004], ["C", 0.8333, 0.5, 0.5004], ["C", 0.0, 0.8333, 0.5004], ["C", 0.0, 0.3333, 0.5004], ["Si", 0.1667, 0.6667, 0.457], ["Si", 0.3333, 0.0, 0.457], ["Si", 0.1667, 0.1667, 0.457], ["Si", 0.3333, 0.5, 0.457], ["Si", 0.5, 0.8333, 0.457], ["Si", 0.5, 0.3333, 0.457], ["Si", 0.6667, 0.6667, 0.457], ["Si", 0.8333, 0.0, 0.457], ["Si", 0.6667, 0.1667, 0.457], ["Si", 0.8333, 0.5, 0.457], ["Si", 0.0, 0.8333, 0.457], ["Si", 0.0, 0.3333, 0.457], ["C", 1.0, 0.5, 0.4426], ["C", 0.1667, 0.8333, 0.4426], ["C", 0.0, 0.0, 0.4426], ["C", 0.1667, 0.3333, 0.4426], ["C", 0.3333, 0.6667, 0.4426], ["C", 0.3333, 0.1667, 0.4426], ["C", 0.5, 0.5, 0.4426], ["C", 0.6667, 0.8333, 0.4426], ["C", 0.5, 1.0, 0.4426], ["C", 0.6667, 0.3333, 0.4426], ["C", 0.8333, 0.6667, 0.4426], ["C", 0.8333, 0.1667, 0.4426], ["Si", 1.0, 0.5, 0.399], ["Si", 0.1667, 0.8333, 0.399], ["Si", 0.0, 0.0, 0.399], ["Si", 0.1667, 0.3333, 0.399], ["Si", 0.3333, 0.6667, 0.399], ["Si", 0.3333, 0.1667, 0.399], ["Si", 0.5, 0.5, 0.399], ["Si", 0.6667, 0.8333, 0.399], ["Si", 0.5, 1.0, 0.399], ["Si", 0.6667, 0.3333, 0.399], ["Si", 0.8333, 0.6667, 0.399], ["Si", 0.8333, 0.1667, 0.399], ["C", 0.1667, 0.6667, 0.3845], ["C", 0.3333, 0.0, 0.3845], ["C", 0.1667, 0.1667, 0.3845], ["C", 0.3333, 0.5, 0.3845], ["C", 0.5, 0.8333, 0.3845], ["C", 0.5, 0.3333, 0.3845], ["C", 0.6667, 0.6667, 0.3845], ["C", 0.8333, 0.0, 0.3845], ["C", 0.6667, 0.1667, 0.3845], ["C", 0.8333, 0.5, 0.3845], ["C", 0.0, 0.8333, 0.3845], ["C", 0.0, 0.3333, 0.3845], ["H", 0.1667, 0.6667, 0.3599], ["H", 0.3333, 0.0, 0.3599], ["H", 0.1667, 0.1667, 0.3599], ["H", 0.3333, 0.5, 0.3599], ["H", 0.5, 0.8333, 0.3599], ["H", 0.5, 0.3333, 0.3599], ["H", 0.6667, 0.6667, 0.3599], ["H", 0.8333, 0.0, 0.3599], ["H", 0.6667, 0.1667, 0.3599], ["H", 0.8333, 0.5, 0.3599], ["H", 0.0, 0.8333, 0.3599], ["H", 0.0, 0.3333, 0.3599], ["Si", 0.9991, 0.4972, 0.9994], ["Si", 0.1677, 0.8342, 0.0003], ["Si", 0.0004, 0.9993, 0.9996], ["Si", 0.1646, 0.3313, 0.9998], ["Si", 0.3323, 0.6656, 0.0003], ["Si", 0.3345, 0.1719, 0.9997], ["Si", 0.4991, 0.5012, 0.9999], ["Si", 0.6676, 0.8365, 0.9987], ["Si", 0.4985, 0.0034, 0.0002], ["Si", 0.6651, 0.3374, 0.9996], ["Si", 0.8362, 0.6694, 0.999], ["Si", 0.8346, 0.1661, 0.9979], ["C", 0.1653, 0.6653, 0.0141], ["C", 0.3333, 0.0038, 0.0142], ["C", 0.166, 0.1661, 0.0143], ["C", 0.3316, 0.4986, 0.0141], ["C", 0.5001, 0.8352, 0.0142], ["C", 0.4998, 0.3355, 0.015], ["C", 0.6671, 0.6687, 0.0132], ["C", 0.8342, 0.0011, 0.0135], ["C", 0.6687, 0.1698, 0.0127], ["C", 0.8338, 0.5011, 0.0136], ["C", 0.0008, 0.8348, 0.0147], ["C", 0.9986, 0.3313, 0.0141], ["Si", 0.1661, 0.6662, 0.0577], ["Si", 0.3332, 0.0009, 0.0578], ["Si", 0.1665, 0.1663, 0.0578], ["Si", 0.3329, 0.4995, 0.0578], ["Si", 0.5002, 0.8337, 0.0577], ["Si", 0.4999, 0.3336, 0.0581], ["Si", 0.6668, 0.6672, 0.0573], ["Si", 0.8336, 0.0004, 0.0575], ["Si", 0.6675, 0.1674, 0.0573], ["Si", 0.8334, 0.5002, 0.0575], ["Si", 0.0, 0.8337, 0.0579], ["Si", 0.9995, 0.3326, 0.0577], ["C", 0.1667, 0.5, 0.0723], ["C", 0.3333, 0.8333, 0.0723], ["C", 0.1667, 1.0, 0.0723], ["C", 0.3333, 0.3333, 0.0723], ["C", 0.5, 0.6667, 0.0723], ["C", 0.5, 0.1667, 0.0723], ["C", 0.6667, 0.5, 0.0723], ["C", 0.8333, 0.8333, 0.0723], ["C", 0.6667, 1.0, 0.0723], ["C", 0.8333, 0.3333, 0.0723], ["C", 0.0, 0.6667, 0.0723], ["C", 0.0, 0.1667, 0.0723], ["Si", 0.1667, 0.5, 0.1159], ["Si", 0.3333, 0.8333, 0.1159], ["Si", 0.1667, 1.0, 0.1159], ["Si", 0.3333, 0.3333, 0.1159], ["Si", 0.5, 0.6667, 0.1159], ["Si", 0.5, 0.1667, 0.1159], ["Si", 0.6667, 0.5, 0.1159], ["Si", 0.8333, 0.8333, 0.1159], ["Si", 0.6667, 1.0, 0.1159], ["Si", 0.8333, 0.3333, 0.1159], ["Si", 0.0, 0.6667, 0.1159], ["Si", 0.0, 0.1667, 0.1159], ["C", 0.1667, 0.6667, 0.1305], ["C", 0.3333, 0.0, 0.1305], ["C", 0.1667, 0.1667, 0.1305], ["C", 0.3333, 0.5, 0.1305], ["C", 0.5, 0.8333, 0.1305], ["C", 0.5, 0.3333, 0.1305], ["C", 0.6667, 0.6667, 0.1305], ["C", 0.8333, 0.0, 0.1305], ["C", 0.6667, 0.1667, 0.1305], ["C", 0.8333, 0.5, 0.1305], ["C", 0.0, 0.8333, 0.1305], ["C", 0.0, 0.3333, 0.1305], ["Si", 0.1667, 0.6667, 0.1739], ["Si", 0.3333, 0.0, 0.1739], ["Si", 0.1667, 0.1667, 0.1739], ["Si", 0.3333, 0.5, 0.1739], ["Si", 0.5, 0.8333, 0.1739], ["Si", 0.5, 0.3333, 0.1739], ["Si", 0.6667, 0.6667, 0.1739], ["Si", 0.8333, 0.0, 0.1739], ["Si", 0.6667, 0.1667, 0.1739], ["Si", 0.8333, 0.5, 0.1739], ["Si", 0.0, 0.8333, 0.1739], ["Si", 0.0, 0.3333, 0.1739], ["C", 1.0, 0.5, 0.1883], ["C", 0.1667, 0.8333, 0.1883], ["C", 0.0, 0.0, 0.1883], ["C", 0.1667, 0.3333, 0.1883], ["C", 0.3333, 0.6667, 0.1883], ["C", 0.3333, 0.1667, 0.1883], ["C", 0.5, 0.5, 0.1883], ["C", 0.6667, 0.8333, 0.1883], ["C", 0.5, 1.0, 0.1883], ["C", 0.6667, 0.3333, 0.1883], ["C", 0.8333, 0.6667, 0.1883], ["C", 0.8333, 0.1667, 0.1883], ["Si", 1.0, 0.5, 0.2319], ["Si", 0.1667, 0.8333, 0.2319], ["Si", 0.0, 0.0, 0.2319], ["Si", 0.1667, 0.3333, 0.2319], ["Si", 0.3333, 0.6667, 0.2319], ["Si", 0.3333, 0.1667, 0.2319], ["Si", 0.5, 0.5, 0.2319], ["Si", 0.6667, 0.8333, 0.2319], ["Si", 0.5, 1.0, 0.2319], ["Si", 0.6667, 0.3333, 0.2319], ["Si", 0.8333, 0.6667, 0.2319], ["Si", 0.8333, 0.1667, 0.2319], ["C", 0.1667, 0.6667, 0.2464], ["C", 0.3333, 0.0, 0.2464], ["C", 0.1667, 0.1667, 0.2464], ["C", 0.3333, 0.5, 0.2464], ["C", 0.5, 0.8333, 0.2464], ["C", 0.5, 0.3333, 0.2464], ["C", 0.6667, 0.6667, 0.2464], ["C", 0.8333, 0.0, 0.2464], ["C", 0.6667, 0.1667, 0.2464], ["C", 0.8333, 0.5, 0.2464], ["C", 0.0, 0.8333, 0.2464], ["C", 0.0, 0.3333, 0.2464], ["H", 0.1667, 0.6667, 0.271], ["H", 0.3333, 0.0, 0.271], ["H", 0.1667, 0.1667, 0.271], ["H", 0.3333, 0.5, 0.271], ["H", 0.5, 0.8333, 0.271], ["H", 0.5, 0.3333, 0.271], ["H", 0.6667, 0.6667, 0.271], ["H", 0.8333, 0.0, 0.271], ["H", 0.6667, 0.1667, 0.271], ["H", 0.8333, 0.5, 0.271], ["H", 0.0, 0.8333, 0.271], ["H", 0.0, 0.3333, 0.271], ["O", 0.0839, 0.7083, 0.8426], ["N", 0.7139, 0.2105, 0.7809], ["Ti", 0.2596, 0.9949, 0.7736], ["Ti", 0.7111, 0.3759, 0.767], ["O", 0.5399, 0.6936, 0.7215], ["Ti", 0.2484, 0.5166, 0.8209], ["O", 0.4968, 0.4924, 0.962], ["O", 0.0347, 0.6792, 0.9036], ["O", 0.004, 0.1691, 0.9131], ["O", 0.5996, 0.9547, 0.8314], ["O", 0.5314, 0.7619, 0.7798], ["Zr", 0.531, 0.1122, 0.8202], ["O", 0.5627, 0.022, 0.73], ["O", 0.8653, 0.1816, 0.6671], ["O", 0.97, 0.8807, 0.7244], ["O", 0.1524, 0.3131, 0.9619], ["O", 0.0097, 0.0078, 0.6692], ["N", 0.2726, 0.7373, 0.7387], ["O", 0.4893, 0.0026, 0.9624], ["Zr", 0.9315, 0.6907, 0.8181], ["O", 0.1758, 0.0106, 0.9128], ["O", 0.5219, 0.2337, 0.905], ["O", 0.9925, 0.473, 0.9618], ["O", 0.3377, 0.6901, 0.8422], ["O", 0.7909, 0.5732, 0.8562], ["Ti", 0.0347, 0.0652, 0.8238], ["O", 0.7902, 0.7909, 0.7736], ["Ti", 0.4564, 0.8522, 0.7541], ["Ti", 0.7691, 0.1465, 0.7426], ["Zr", 0.692, 0.8305, 0.8156], ["O", 0.1194, 0.1555, 0.7276], ["O", 0.0903, 0.0203, 0.7841], ["N", 0.815, 0.6571, 0.6719], ["Ti", 0.9203, 0.9786, 0.7584], ["O", 0.6467, 0.9533, 0.9049], ["O", 0.3637, 0.1393, 0.7994], ["O", 0.2947, 0.288, 0.906], ["Zr", 0.4854, 0.1397, 0.7009], ["Zr", 0.563, 0.5879, 0.7614], ["O", 0.358, 0.7753, 0.8984], ["O", 0.7138, 0.5875, 0.73], ["O", 0.1158, 0.2616, 0.8054], ["Zr", 0.157, 0.6308, 0.8772], ["O", 0.9898, 0.6018, 0.7263], ["Ti", 0.001, 0.3398, 0.6893], ["Ti", 0.5236, 0.3699, 0.9372], ["O", 0.3328, 0.4266, 0.8473], ["N", 0.6143, 0.7476, 0.8633], ["Ti", 0.5082, 0.8415, 0.8665], ["O", 0.8987, 0.8563, 0.8336], ["Ti", 0.7306, 0.6841, 0.8819], ["Zr", 0.0164, 0.808, 0.9328], ["Zr", 0.7023, 0.3668, 0.8775], ["O", 0.3233, 0.6634, 0.6694], ["Zr", 0.1305, 0.2985, 0.8738], ["Zr", 0.1663, 0.6917, 0.695], ["Ti", 0.4678, 0.4165, 0.821], ["O", 0.4114, 0.946, 0.7844], ["Zr", 0.7599, 0.7782, 0.7026], ["N", 0.1662, 0.8544, 0.6737], ["Ti", 0.128, 0.0208, 0.7018], ["O", 0.8456, 0.8368, 0.9082], ["O", 0.5038, 0.0181, 0.6687], ["O", 0.5705, 0.3955, 0.7836], ["O", 0.1743, 0.3532, 0.6679], ["O", 0.1291, 0.4514, 0.9044], ["O", 0.8542, 0.6809, 0.962], ["N", 0.6713, 0.8568, 0.9588], ["O", 0.6384, 0.5116, 0.9053], ["O", 0.5086, 0.2956, 0.8466], ["O", 0.1765, 0.1274, 0.8534], ["Ti", 0.9699, 0.3418, 0.9321], ["O", 0.3853, 0.4178, 0.7348], ["O", 0.3367, 0.1966, 0.9614], ["O", 0.3, 0.0454, 0.7312], ["O", 0.6537, 0.322, 0.6691], ["O", 0.6789, 0.8354, 0.6677], ["O", 0.7384, 0.2621, 0.8411], ["O", 0.1676, 0.8334, 0.9631], ["O", 0.6235, 0.3144, 0.7275], ["O", 0.1568, 0.4436, 0.72], ["O", 0.9529, 0.2134, 0.7614], ["O", 0.9443, 0.1495, 0.8495], ["O", 0.851, 0.0296, 0.7993], ["Ti", 0.095, 0.6327, 0.7624], ["Zr", 0.1807, 0.3318, 0.758], ["N", 0.9938, 0.4951, 0.6707], ["O", 0.362, 0.4608, 0.7893], ["O", 0.849, 0.3054, 0.7182], ["O", 0.8841, 0.5259, 0.7854], ["O", 0.4896, 0.4984, 0.6675], ["Zr", 0.3324, 0.1201, 0.8811], ["Ti", 0.1676, 0.1742, 0.9365], ["Ti", 0.8002, 0.9787, 0.9299], ["O", 0.1097, 0.7908, 0.7832], ["O", 0.4103, 0.0084, 0.8581], ["O", 0.8439, 0.1633, 0.9591], ["O", 0.6134, 0.6023, 0.8136], ["N", 0.0815, 0.437, 0.8446], ["Zr", 0.9135, 0.2606, 0.8126], ["O", 0.8388, 0.3421, 0.9057], ["O", 0.0053, 0.9999, 0.9607], ["O", 0.1334, 0.4974, 0.7827], ["Zr", 0.476, 0.8412, 0.9389], ["Zr", 0.3666, 0.5205, 0.6981], ["Zr", 0.7953, 0.4909, 0.6994], ["O", 0.6463, 0.3461, 0.9618], ["O", 0.3403, 0.6684, 0.9628], ["O", 0.7887, 0.9808, 0.7305], ["O", 0.3313, 0.1603, 0.6721]]}, "structure_after_r2scan": {"lattice_angstrom": [[9.228, 5.328, 0.0], [-9.228, 5.328, 0.0], [0.0, 0.0, 43.437]], "sites_fractional": [["Si", 0.9969, 0.4989, 0.6304], ["Si", 0.1646, 0.8403, 0.6335], ["Si", 0.999, 0.0006, 0.6312], ["Si", 0.168, 0.3358, 0.6298], ["Si", 0.3319, 0.6675, 0.6309], ["Si", 0.3327, 0.166, 0.6331], ["Si", 0.4996, 0.5006, 0.6302], ["Si", 0.6672, 0.8329, 0.6307], ["Si", 0.4998, 0.0012, 0.6312], ["Si", 0.6635, 0.3299, 0.6309], ["Si", 0.8295, 0.6653, 0.6326], ["Si", 0.8361, 0.1667, 0.63], ["C", 0.1652, 0.67, 0.618], ["C", 0.3327, 0.0014, 0.6172], ["C", 0.1675, 0.1675, 0.6175], ["C", 0.3336, 0.5023, 0.616], ["C", 0.4992, 0.8337, 0.6174], ["C", 0.4978, 0.3319, 0.6173], ["C", 0.6656, 0.6662, 0.6162], ["C", 0.8334, 0.9997, 0.6163], ["C", 0.6676, 0.1661, 0.6166], ["C", 0.8303, 0.4986, 0.617], ["C", 0.9974, 0.8332, 0.6174], ["C", 0.0011, 0.3349, 0.6155], ["Si", 0.1663, 0.6678, 0.5735], ["Si", 0.3327, 0.0002, 0.5736], ["Si", 0.1671, 0.1665, 0.5734], ["Si", 0.3334, 0.5007, 0.5727], ["Si", 0.4997, 0.8332, 0.5733], ["Si", 0.4992, 0.3325, 0.5733], ["Si", 0.6668, 0.6665, 0.573], ["Si", 0.8335, 0.9997, 0.5729], ["Si", 0.6669, 0.1665, 0.5731], ["Si", 0.8325, 0.4997, 0.5732], ["Si", 0.9994, 0.833, 0.5736], ["Si", 0.0002, 0.3337, 0.5725], ["C", 0.1667, 0.5, 0.5586], ["C", 0.3333, 0.8333, 0.5586], ["C", 0.1667, 1.0, 0.5586], ["C", 0.3333, 0.3333, 0.5586], ["C", 0.5, 0.6667, 0.5586], ["C", 0.5, 0.1667, 0.5586], ["C", 0.6667, 0.5, 0.5586], ["C", 0.8333, 0.8333, 0.5586], ["C", 0.6667, 1.0, 0.5586], ["C", 0.8333, 0.3333, 0.5586], ["C", 0.0, 0.6667, 0.5586], ["C", 0.0, 0.1667, 0.5586], ["Si", 0.1667, 0.5, 0.515], ["Si", 0.3333, 0.8333, 0.515], ["Si", 0.1667, 1.0, 0.515], ["Si", 0.3333, 0.3333, 0.515], ["Si", 0.5, 0.6667, 0.515], ["Si", 0.5, 0.1667, 0.515], ["Si", 0.6667, 0.5, 0.515], ["Si", 0.8333, 0.8333, 0.515], ["Si", 0.6667, 1.0, 0.515], ["Si", 0.8333, 0.3333, 0.515], ["Si", 0.0, 0.6667, 0.515], ["Si", 0.0, 0.1667, 0.515], ["C", 0.1667, 0.6667, 0.5004], ["C", 0.3333, 0.0, 0.5004], ["C", 0.1667, 0.1667, 0.5004], ["C", 0.3333, 0.5, 0.5004], ["C", 0.5, 0.8333, 0.5004], ["C", 0.5, 0.3333, 0.5004], ["C", 0.6667, 0.6667, 0.5004], ["C", 0.8333, 0.0, 0.5004], ["C", 0.6667, 0.1667, 0.5004], ["C", 0.8333, 0.5, 0.5004], ["C", 0.0, 0.8333, 0.5004], ["C", 0.0, 0.3333, 0.5004], ["Si", 0.1667, 0.6667, 0.457], ["Si", 0.3333, 0.0, 0.457], ["Si", 0.1667, 0.1667, 0.457], ["Si", 0.3333, 0.5, 0.457], ["Si", 0.5, 0.8333, 0.457], ["Si", 0.5, 0.3333, 0.457], ["Si", 0.6667, 0.6667, 0.457], ["Si", 0.8333, 0.0, 0.457], ["Si", 0.6667, 0.1667, 0.457], ["Si", 0.8333, 0.5, 0.457], ["Si", 0.0, 0.8333, 0.457], ["Si", 0.0, 0.3333, 0.457], ["C", 1.0, 0.5, 0.4426], ["C", 0.1667, 0.8333, 0.4426], ["C", 0.0, 0.0, 0.4426], ["C", 0.1667, 0.3333, 0.4426], ["C", 0.3333, 0.6667, 0.4426], ["C", 0.3333, 0.1667, 0.4426], ["C", 0.5, 0.5, 0.4426], ["C", 0.6667, 0.8333, 0.4426], ["C", 0.5, 1.0, 0.4426], ["C", 0.6667, 0.3333, 0.4426], ["C", 0.8333, 0.6667, 0.4426], ["C", 0.8333, 0.1667, 0.4426], ["Si", 1.0, 0.5, 0.399], ["Si", 0.1667, 0.8333, 0.399], ["Si", 0.0, 0.0, 0.399], ["Si", 0.1667, 0.3333, 0.399], ["Si", 0.3333, 0.6667, 0.399], ["Si", 0.3333, 0.1667, 0.399], ["Si", 0.5, 0.5, 0.399], ["Si", 0.6667, 0.8333, 0.399], ["Si", 0.5, 1.0, 0.399], ["Si", 0.6667, 0.3333, 0.399], ["Si", 0.8333, 0.6667, 0.399], ["Si", 0.8333, 0.1667, 0.399], ["C", 0.1667, 0.6667, 0.3845], ["C", 0.3333, 0.0, 0.3845], ["C", 0.1667, 0.1667, 0.3845], ["C", 0.3333, 0.5, 0.3845], ["C", 0.5, 0.8333, 0.3845], ["C", 0.5, 0.3333, 0.3845], ["C", 0.6667, 0.6667, 0.3845], ["C", 0.8333, 0.0, 0.3845], ["C", 0.6667, 0.1667, 0.3845], ["C", 0.8333, 0.5, 0.3845], ["C", 0.0, 0.8333, 0.3845], ["C", 0.0, 0.3333, 0.3845], ["H", 0.1667, 0.6667, 0.3599], ["H", 0.3333, 0.0, 0.3599], ["H", 0.1667, 0.1667, 0.3599], ["H", 0.3333, 0.5, 0.3599], ["H", 0.5, 0.8333, 0.3599], ["H", 0.5, 0.3333, 0.3599], ["H", 0.6667, 0.6667, 0.3599], ["H", 0.8333, 0.0, 0.3599], ["H", 0.6667, 0.1667, 0.3599], ["H", 0.8333, 0.5, 0.3599], ["H", 0.0, 0.8333, 0.3599], ["H", 0.0, 0.3333, 0.3599], ["Si", 0.9994, 0.4952, 0.9995], ["Si", 0.1678, 0.8324, 0.0006], ["Si", 0.0006, 0.9972, 0.9998], ["Si", 0.1647, 0.3296, 0.9998], ["Si", 0.3329, 0.6642, 0.0004], ["Si", 0.3347, 0.17, 0.0001], ["Si", 0.4997, 0.4994, 0.9998], ["Si", 0.6682, 0.8348, 0.9991], ["Si", 0.4984, 0.0011, 0.0001], ["Si", 0.6653, 0.3351, 1.0], ["Si", 0.8367, 0.6673, 0.9991], ["Si", 0.8348, 0.1645, 0.9981], ["C", 0.1656, 0.6637, 0.0141], ["C", 0.3336, 0.0021, 0.0142], ["C", 0.1662, 0.1646, 0.0143], ["C", 0.3321, 0.4971, 0.014], ["C", 0.5004, 0.8338, 0.0143], ["C", 0.5002, 0.3339, 0.0151], ["C", 0.6676, 0.6669, 0.0131], ["C", 0.8349, 0.9999, 0.0137], ["C", 0.6685, 0.1677, 0.0128], ["C", 0.8341, 0.4993, 0.0136], ["C", 0.001, 0.833, 0.0148], ["C", 0.999, 0.33, 0.0142], ["Si", 0.1661, 0.6657, 0.0577], ["Si", 0.3333, 0.0006, 0.0578], ["Si", 0.1664, 0.166, 0.0579], ["Si", 0.3329, 0.4991, 0.0577], ["Si", 0.5003, 0.8334, 0.0578], ["Si", 0.4999, 0.3333, 0.0581], ["Si", 0.6668, 0.6668, 0.0573], ["Si", 0.8337, 0.0001, 0.0575], ["Si", 0.6674, 0.167, 0.0573], ["Si", 0.8335, 0.4999, 0.0575], ["Si", 1.0, 0.8334, 0.0579], ["Si", 0.9995, 0.3323, 0.0577], ["C", 0.1667, 0.5, 0.0723], ["C", 0.3333, 0.8333, 0.0723], ["C", 0.1667, 1.0, 0.0723], ["C", 0.3333, 0.3333, 0.0723], ["C", 0.5, 0.6667, 0.0723], ["C", 0.5, 0.1667, 0.0723], ["C", 0.6667, 0.5, 0.0723], ["C", 0.8333, 0.8333, 0.0723], ["C", 0.6667, 1.0, 0.0723], ["C", 0.8333, 0.3333, 0.0723], ["C", 0.0, 0.6667, 0.0723], ["C", 0.0, 0.1667, 0.0723], ["Si", 0.1667, 0.5, 0.1159], ["Si", 0.3333, 0.8333, 0.1159], ["Si", 0.1667, 1.0, 0.1159], ["Si", 0.3333, 0.3333, 0.1159], ["Si", 0.5, 0.6667, 0.1159], ["Si", 0.5, 0.1667, 0.1159], ["Si", 0.6667, 0.5, 0.1159], ["Si", 0.8333, 0.8333, 0.1159], ["Si", 0.6667, 1.0, 0.1159], ["Si", 0.8333, 0.3333, 0.1159], ["Si", 0.0, 0.6667, 0.1159], ["Si", 0.0, 0.1667, 0.1159], ["C", 0.1667, 0.6667, 0.1305], ["C", 0.3333, 0.0, 0.1305], ["C", 0.1667, 0.1667, 0.1305], ["C", 0.3333, 0.5, 0.1305], ["C", 0.5, 0.8333, 0.1305], ["C", 0.5, 0.3333, 0.1305], ["C", 0.6667, 0.6667, 0.1305], ["C", 0.8333, 0.0, 0.1305], ["C", 0.6667, 0.1667, 0.1305], ["C", 0.8333, 0.5, 0.1305], ["C", 0.0, 0.8333, 0.1305], ["C", 0.0, 0.3333, 0.1305], ["Si", 0.1667, 0.6667, 0.1739], ["Si", 0.3333, 0.0, 0.1739], ["Si", 0.1667, 0.1667, 0.1739], ["Si", 0.3333, 0.5, 0.1739], ["Si", 0.5, 0.8333, 0.1739], ["Si", 0.5, 0.3333, 0.1739], ["Si", 0.6667, 0.6667, 0.1739], ["Si", 0.8333, 0.0, 0.1739], ["Si", 0.6667, 0.1667, 0.1739], ["Si", 0.8333, 0.5, 0.1739], ["Si", 0.0, 0.8333, 0.1739], ["Si", 0.0, 0.3333, 0.1739], ["C", 1.0, 0.5, 0.1883], ["C", 0.1667, 0.8333, 0.1883], ["C", 0.0, 0.0, 0.1883], ["C", 0.1667, 0.3333, 0.1883], ["C", 0.3333, 0.6667, 0.1883], ["C", 0.3333, 0.1667, 0.1883], ["C", 0.5, 0.5, 0.1883], ["C", 0.6667, 0.8333, 0.1883], ["C", 0.5, 1.0, 0.1883], ["C", 0.6667, 0.3333, 0.1883], ["C", 0.8333, 0.6667, 0.1883], ["C", 0.8333, 0.1667, 0.1883], ["Si", 1.0, 0.5, 0.2319], ["Si", 0.1667, 0.8333, 0.2319], ["Si", 0.0, 0.0, 0.2319], ["Si", 0.1667, 0.3333, 0.2319], ["Si", 0.3333, 0.6667, 0.2319], ["Si", 0.3333, 0.1667, 0.2319], ["Si", 0.5, 0.5, 0.2319], ["Si", 0.6667, 0.8333, 0.2319], ["Si", 0.5, 1.0, 0.2319], ["Si", 0.6667, 0.3333, 0.2319], ["Si", 0.8333, 0.6667, 0.2319], ["Si", 0.8333, 0.1667, 0.2319], ["C", 0.1667, 0.6667, 0.2464], ["C", 0.3333, 0.0, 0.2464], ["C", 0.1667, 0.1667, 0.2464], ["C", 0.3333, 0.5, 0.2464], ["C", 0.5, 0.8333, 0.2464], ["C", 0.5, 0.3333, 0.2464], ["C", 0.6667, 0.6667, 0.2464], ["C", 0.8333, 0.0, 0.2464], ["C", 0.6667, 0.1667, 0.2464], ["C", 0.8333, 0.5, 0.2464], ["C", 0.0, 0.8333, 0.2464], ["C", 0.0, 0.3333, 0.2464], ["H", 0.1667, 0.6667, 0.271], ["H", 0.3333, 0.0, 0.271], ["H", 0.1667, 0.1667, 0.271], ["H", 0.3333, 0.5, 0.271], ["H", 0.5, 0.8333, 0.271], ["H", 0.5, 0.3333, 0.271], ["H", 0.6667, 0.6667, 0.271], ["H", 0.8333, 0.0, 0.271], ["H", 0.6667, 0.1667, 0.271], ["H", 0.8333, 0.5, 0.271], ["H", 0.0, 0.8333, 0.271], ["H", 0.0, 0.3333, 0.271], ["O", 0.0856, 0.6985, 0.843], ["N", 0.7108, 0.1945, 0.7811], ["Ti", 0.2601, 0.9767, 0.7729], ["Ti", 0.7104, 0.3613, 0.7673], ["O", 0.5333, 0.6892, 0.7226], ["Ti", 0.2466, 0.5028, 0.8212], ["O", 0.4983, 0.4887, 0.9619], ["O", 0.0406, 0.6747, 0.904], ["O", 0.0025, 0.1603, 0.9135], ["O", 0.5966, 0.9386, 0.8311], ["O", 0.5258, 0.7462, 0.7804], ["Zr", 0.5279, 0.0942, 0.8198], ["O", 0.5621, 0.0118, 0.7294], ["O", 0.8623, 0.1771, 0.6673], ["O", 0.9653, 0.8675, 0.7237], ["O", 0.151, 0.309, 0.9619], ["O", 0.0077, 0.0047, 0.6693], ["N", 0.2717, 0.7261, 0.7375], ["O", 0.4905, 0.9976, 0.9624], ["Zr", 0.9331, 0.6773, 0.8183], ["O", 0.1772, 0.0061, 0.9135], ["O", 0.5216, 0.2276, 0.9053], ["O", 0.9936, 0.4701, 0.9618], ["O", 0.337, 0.6753, 0.8428], ["O", 0.7925, 0.5601, 0.8562], ["Ti", 0.0337, 0.0511, 0.8238], ["O", 0.7855, 0.7795, 0.7726], ["Ti", 0.4592, 0.8372, 0.7519], ["Ti", 0.7671, 0.1352, 0.742], ["Zr", 0.6901, 0.8168, 0.8149], ["O", 0.118, 0.1394, 0.7292], ["O", 0.0865, 0.0007, 0.7845], ["N", 0.8141, 0.6525, 0.672], ["Ti", 0.9227, 0.9693, 0.7581], ["O", 0.6506, 0.9449, 0.9047], ["O", 0.3618, 0.1199, 0.7992], ["O", 0.2928, 0.2797, 0.9056], ["Zr", 0.4828, 0.1328, 0.7005], ["Zr", 0.5605, 0.5764, 0.7614], ["O", 0.3614, 0.7646, 0.8983], ["O", 0.706, 0.578, 0.7287], ["O", 0.1129, 0.2453, 0.8052], ["Zr", 0.1587, 0.621, 0.8775], ["O", 0.9885, 0.595, 0.7263], ["Ti", 0.9981, 0.3343, 0.6891], ["Ti", 0.5262, 0.3658, 0.9374], ["O", 0.3294, 0.4127, 0.8474], ["N", 0.6155, 0.7351, 0.8634], ["Ti", 0.5094, 0.8284, 0.8665], ["O", 0.8963, 0.8408, 0.8337], ["Ti", 0.7346, 0.6747, 0.8817], ["Zr", 0.0178, 0.8023, 0.9329], ["Zr", 0.7024, 0.354, 0.8773], ["O", 0.3205, 0.6597, 0.6697], ["Zr", 0.1268, 0.2853, 0.874], ["Zr", 0.1631, 0.6885, 0.6941], ["Ti", 0.4677, 0.4047, 0.821], ["O", 0.4121, 0.9299, 0.7831], ["Zr", 0.7527, 0.7706, 0.7025], ["N", 0.1628, 0.8536, 0.6738], ["Ti", 0.1228, 0.0051, 0.7009], ["O", 0.8475, 0.8292, 0.9079], ["O", 0.5013, 0.0122, 0.6686], ["O", 0.5702, 0.3821, 0.7837], ["O", 0.1722, 0.3504, 0.6679], ["O", 0.1288, 0.4412, 0.9044], ["O", 0.8549, 0.6771, 0.962], ["N", 0.6732, 0.8539, 0.9591], ["O", 0.6416, 0.5057, 0.9053], ["O", 0.5063, 0.2838, 0.8465], ["O", 0.1746, 0.1132, 0.8534], ["Ti", 0.9716, 0.3365, 0.9329], ["O", 0.3835, 0.4108, 0.7344], ["O", 0.3371, 0.1939, 0.9617], ["O", 0.2979, 0.0307, 0.7308], ["O", 0.6529, 0.3185, 0.6691], ["O", 0.6759, 0.8311, 0.6679], ["O", 0.7343, 0.2454, 0.8414], ["O", 0.168, 0.8315, 0.9634], ["O", 0.6238, 0.3046, 0.7279], ["O", 0.1504, 0.4294, 0.7205], ["O", 0.9499, 0.1986, 0.7614], ["O", 0.943, 0.1352, 0.8496], ["O", 0.8504, 0.0159, 0.7995], ["Ti", 0.0958, 0.6182, 0.7617], ["Zr", 0.179, 0.3179, 0.7579], ["N", 0.9923, 0.4919, 0.6708], ["O", 0.3608, 0.4426, 0.7896], ["O", 0.8505, 0.2985, 0.7189], ["O", 0.8842, 0.5091, 0.786], ["O", 0.4886, 0.4993, 0.6679], ["Zr", 0.333, 0.1119, 0.8811], ["Ti", 0.1693, 0.1686, 0.9368], ["Ti", 0.8026, 0.9712, 0.9297], ["O", 0.1117, 0.7739, 0.7833], ["O", 0.4113, 0.9995, 0.8586], ["O", 0.8454, 0.1608, 0.9594], ["O", 0.6134, 0.5902, 0.8134], ["N", 0.0788, 0.4235, 0.8445], ["Zr", 0.9105, 0.2446, 0.8127], ["O", 0.8401, 0.336, 0.906], ["O", 0.0054, 0.9955, 0.9609], ["O", 0.1381, 0.4872, 0.7824], ["Zr", 0.4788, 0.837, 0.939], ["Zr", 0.3609, 0.5138, 0.6982], ["Zr", 0.7927, 0.4857, 0.699], ["O", 0.6477, 0.342, 0.962], ["O", 0.3421, 0.6669, 0.963], ["O", 0.7871, 0.97, 0.7306], ["O", 0.3322, 0.1579, 0.672]]}, "definitions": "The barrier for holes is the channel's valence edge less the insulator's, and that for electrons is the insulator's conduction edge less the channel's. By our own rule, the glass's valence edge passes over one filled level for every 20 anions, which in oxides usually puts it 0.2 to 0.7 eV under the highest, and with nitrogen can put it further. Its conduction edge passes over up to as many empty levels that are spread over fewer than ten atoms.", "run_times": ["r²SCAN and HSE06 on the channel's crystal (8 atoms): 8 s on 16 vCPUs (Intel Xeon).", "melt, quench and vibrations of the glass with PET-MAD, 6 runs (99 atoms): 1,446 to 2,014 s each on 4 vCPUs (AMD EPYC).", "r²SCAN relaxation of the glass in the DFT code, 6 runs (99 atoms): 172 to 672 s each on 16 vCPUs (AMD EPYC).", "levels of the glass in the DFT code, once with HSE06 and twice with dielectric-dependent PBE0, 6 runs (99 atoms): 223 to 360 s each on 16 vCPUs (AMD EPYC, Intel Xeon).", "melt and quench of the insulator on the channel with PET-MAD, 10 runs (278 atoms): 1,147 to 1,935 s each on 16 vCPUs (AMD EPYC, Intel Xeon).", "r²SCAN relaxation of the stack in the DFT code, 10 runs (374 atoms): 203 to 492 s each on 16 vCPUs (AMD EPYC)."]}